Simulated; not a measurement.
{"formula": "K3Ce2AcS6", "space_group": "C2/m", "property": "band gap", "method": {"name": "HSE06, without phonons or spin–orbit coupling", "program": "dft", "known_error": "We have no test on such magnets, and in our tests on 44 magnetic insulators of 3d metals HSE06 missed the measured gap by 0.7 eV on average."}, "notes": ["Spin–orbit coupling, which is left out, splits a partly filled f shell, and may change this gap markedly.", "Coordinates of k are in the reciprocal axes of the conventional cell.", "The remaining notes are on the crystal's structure and ground state.", "r²SCAN leaves the 4f electron of trivalent Ce at the Fermi level, which can make an insulator a metal. A partly filled 4f shell has several states in r²SCAN, and a calculation can end in one that is up to 0.1 eV per atom above the lowest.", "r²SCAN+rVV10 can choose the wrong magnetic order, or give one to a crystal that really has none."], "caution": "The crystal's structure or ground state is in some doubt; see the notes after the results.", "structure": {"cell": {"a": 7.419, "b": 12.852, "c": 7.678, "beta": 108.81}, "sites": [["K", "2a", 0, 0, 0], ["K", "4g", 0, 0.3337, 0], ["Ce", "4h", 0, 0.1667, 0.5], ["Ac", "2d", 0, 0.5, 0.5], ["S", "4i", 0.2276, 0, 0.7132], ["S", "8j", 0.2427, 0.3282, 0.7125]], "relaxed_in": "r²SCAN+rVV10", "starting_structure": "a calculated one from the Alexandria database"}, "values": {"band_gap_eV": 3.17, "gap_type": "direct", "valence_top_at": "zone-boundary point k = (0, 1, 0)", "conduction_bottom_at": "zone-boundary point k = (0, 1, 0)", "least_direct_gap_eV": 3.17, "band_gap_with_spin_orbit_eV": null}, "ground_state": {"method": "r²SCAN+rVV10", "program": "dft", "energy_above_hull_meV_per_atom": 4, "band_gap_eV": 1.01, "band_gap_with_spin_orbit_eV": 0.97, "magnetic_order": "antiferromagnetic", "kind_of_order_is_decided_in_this_method": false}, "notes_on_the_results": {"notes": ["HSE06 with spin–orbit coupling isn't set up here for magnets. The change that the coupling makes in r²SCAN+rVV10 would leave a gap of 3.13 eV, but what it does to this partly filled shell there needn't hold in HSE06.", "The remaining notes are on the crystal's structure and ground state.", "The magnetic order is undecided, since the lowest states are too close to rank with confidence.", "The gap depends on the order: in r²SCAN+rVV10 and on the same k-points, another state, with a net moment of 2.0 μB per formula unit, has a gap that is 0.11 eV narrower."]}, "run_times": {"this_property": ["HSE06 single point with band energies (12 atoms, 3×3×3 k-mesh, bands at 6 k-points, spin-polarised): 5.0 min on 32 vCPUs (Intel Xeon)."]}}